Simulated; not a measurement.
{"formula": "SrNiPt", "space_group": "P6_3/mmc", "property": "electric field gradients and quadrupole couplings", "method": {"name": "r²SCAN", "program": "our DFT code", "known_error": "These runs use's own PAW data, which differ from the ground state's."}, "notes": ["The gradients are for atoms at rest. Vzz is the tensor's principal value of largest size. A coupling is the size of eQVzz/h, for the isotope's tabulated quadrupole moment Q (Stone, IAEA, INDC(NDS)-0833, 2021).", "Spin–orbit coupling is left out, which can move the gradients at and beside Pt. In our tests it moved some heavy elements' by next to nothing, and Bi's in Bi₂Se₃ by over half.", "We haven't compared a gradient at Pt with measurement, so the known error doesn't cover it."], "caution": "Some of these results are doubtful; see the notes after them.", "values": {"sites": {"Sr": {"Vzz_1e21_V_per_m2": -6.42, "asymmetry": 0.0, "isotope": "87Sr", "quadrupole_coupling_size_MHz": 47.4, "highest_NQR_line_MHz": 7.9}, "Ni": {"Vzz_1e21_V_per_m2": -7.07, "asymmetry": 0.0, "isotope": "61Ni", "quadrupole_coupling_size_MHz": 27.7, "highest_NQR_line_MHz": 13.8}, "Pt": {"Vzz_1e21_V_per_m2": 5.08, "asymmetry": 0.0, "Vzz_axis": "along c"}}}, "structure": {"cell": {"a": 4.142, "c": 8.728}, "sites": [["Sr", "2a", 0, 0, 0], ["Ni", "2c", "1/3", "2/3", 0.25], ["Pt", "2d", "1/3", "2/3", 0.75]], "relaxed_in": "r²SCAN", "starting_structure": "a calculated one from the Alexandria database"}, "ground_state": {"method": "r²SCAN", "program": "our DFT code", "energy_above_hull_meV_per_atom": 96, "magnetic_order": "none"}, "notes_on_the_results": {"notes": ["By Löwdin's projections in our DFT code, Pt's d orbitals hold 9.11 electrons, and dxy + dx²−y² − (dxz + dyz)/2 − dz² is −0.23, with z along the axis of Vzz. These counts move charge from anions to cations, so they compare only between sites with like neighbours, and to about 0.03 electron. A positive imbalance makes Vzz more positive, but uneven p orbitals, which aren't counted, often outweigh it.", "The gradient at Pt is what is left of large parts that cancel.", "The gradient at Ni is less sure than the known error says. In our repeats of gradients over 0.3 × 10²¹ V/m² that passed our other checks, our DFT code's and VASP's sizes differed by over a quarter at 17 of 48 sites of Ni, against 4% of the sites of most other elements.", "At Sr and Ni, a coarser mesh of k-points may change the gradient by up to a quarter, or by 0.04 × 10²¹ V/m² where it is small."]}, "run_times": {"this_property": ["Our DFT code, r²SCAN single point with electric field gradients (6 atoms, 4,000 k-points): 66 s on 4 vCPUs (Intel Xeon).", "Our DFT code, r²SCAN single point with electric field gradients on a coarser k-mesh as a check (6 atoms, 1,800 k-points): 41 s on 4 vCPUs (Intel Xeon).", "Our DFT code, r²SCAN single point (6 atoms, 864 k-points): 33 s on 4 vCPUs (Intel Xeon).", "Together these used 9.3 vCPU-minutes."]}}